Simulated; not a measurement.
{"formula": "Ti3Ta2Mn3", "space_group": "Immm", "property": "magnetic ground state among collinear orders", "method": {"name": "r²SCAN", "program": "dft", "known_error": "On metals of V to Ni other than oxides and halides in our tests, it told rightly whether a magnet has a net moment or is an antiferromagnet in 82 of 96, made strong magnets' net moments 14% too large on average, and gave moments to 13 of 22 that have no magnetic order. Its competing phases and elements may have used any of our builds. Put on one zero, their energies agreed within 0.13 meV per atom in nine of ten, but about one magnetic run in fifty ended in another state."}, "notes": ["The moments are spins alone, and a site's is that within a sphere whose radius is about 0.4 of its atom's shortest bond.", "A label such as Ti1 counts that element's sites, in the structure's order.", "The values with spin–orbit coupling rest on a further run, with no atom moved and the spins started along c. All the others leave it out.", "Moments that are too large can reverse the polarisation's sign, as they do in iron.", "In our tests r²SCAN made most magnetic metals' net moments too large, a few by over half. A weak moment can be several times too large, and even a large one may not be real."], "caution": "Some of these results are doubtful; see the notes after them.", "values": {"magnetic_order": "ferrimagnetic", "kind_of_order_is_decided_in_this_method": false, "net_moment_μB_per_formula_unit": 3.35, "magnetisation_T": 0.32, "site_moments_μB": {"Ti1": -0.96, "Ti2": -0.87, "Ta": -0.23, "Mn1": 2.44, "Mn2": 2.78}, "spin_polarisation_at_fermi_level_percent": -55, "with_spin_orbit": {"sizes_of_spin_moments_μB": {"Ti": 0.9, "Ta": 0.24, "Mn": {"from": 2.43, "to": 2.78}}, "net_spin_moment_μB_per_formula_unit": 3.34}, "without_it_on_the_same_k_points": {"sizes_of_spin_moments_μB": {"Ti": 0.9, "Ta": 0.24, "Mn": {"from": 2.44, "to": 2.78}}, "net_spin_moment_μB_per_formula_unit": 3.32}, "list_of_orders": [{"order": "the ground state's order (spins opposed in all of the Mn2–Ti1 pairs at 2.65 Å, none of the Mn1–Mn1 pairs at 3.17 Å, none of the Mn2–Mn2 pairs at 3.17 Å, none at 4.24 Å and none at 5.32 Å)", "energy_meV_per_magnetic_atom": 0}, {"order": "spins opposed in all of the Mn2–Ti1 pairs at 2.65 Å, none of the Mn1–Mn1 pairs at 3.17 Å, none of the Mn2–Mn2 pairs at 3.17 Å, none at 4.24 Å and all at 5.32 Å", "energy_meV_per_magnetic_atom": 5.9}, {"order": "spins opposed in half of the Mn2–Ti1 pairs at 2.65 Å, none of the Mn1–Mn1 pairs at 3.17 Å, none of the Mn2–Mn2 pairs at 3.17 Å, all at 4.24 Å and all at 5.32 Å (0.3 μB on Ti and 0.9 to 2.7 μB on Mn)", "energy_meV_per_magnetic_atom": 114}]}, "structure": {"cell": {"a": 3.19, "b": 4.398, "c": 17.641}, "sites": [["Ti", "2a", 0, 0, 0], ["Ti", "4j", 0.5, 0, 0.3839], ["Ta", "4i", 0, 0, 0.2471], ["Mn", "2c", 0.5, 0.5, 0], ["Mn", "4j", 0.5, 0, 0.1202]], "relaxed_in": "r²SCAN", "starting_structure": "a calculated one from the Alexandria database"}, "ground_state": {"method": "r²SCAN", "program": "dft", "energy_above_hull_meV_per_atom": 64}, "notes_on_the_results": {"notes": ["By their coarse meshes of k-points, the list's energies can be several meV off.", "The polarisation is averaged over about 0.1 eV, and is negative since it favours the minority spin.", "The magnetic order is undecided, since the lowest states are too close to rank with confidence. One of them has opposed spins and no net moment, and the values are for another.", "This is the lowest state found from 20 collinear starts. The list's distances and energies, per Mn, are from rougher runs with fewer k-points, on the structure relaxed from parallel spins. With the two compared states relaxed and with the full k-points, the best other state whose large spins aren't parallel (spins opposed in all of the Mn2–Ti1 pairs at 2.65 Å, none of Mn1–Mn1 at 3.17 Å, none of Mn2–Mn2 at 3.17 Å, none at 4.24 Å and all at 5.32 Å) lies 3.7 meV per Mn higher. The list leaves out further states, from +159 up."]}}